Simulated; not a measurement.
{"formula": "Pd2Au3In2", "space_group": "C2/m", "property": "orbital make-up of the electronic states", "method": {"name": "r²SCAN, with Löwdin's projections of the states", "program": "our DFT code", "known_error": "In our tests on 61 crystals, our DFT code and VASP agreed within 0.05 eV on a centre and 1 point on a share nine times in ten, but another choice of orbitals often changes a share by 10 to 60% of itself, and typically moves a centre by 0.1 eV, or by 0.3 for an early metal's d and 0.7 for a metal's p."}, "notes": ["Our DFT code projects the states on free atoms' orbitals, made orthogonal by Löwdin's method, and our own script averages over energy, so counts and shares are approximate.", "A shell's centre is the mean energy of the middle 80% of its filled states, over all its element's atoms, and its marks are the means around their 10% and 90% points. Its count includes its share of the bonds, so a formally empty shell has one too.", "Energies are from the Fermi level, and states are counted down to −12 eV, or −17 for In 5s and In 5p. A shell may have gaps between its marks, so its centre is a mean and needn't be a level. Weight in a distant band can pull a mark far out, and the centre too.", "Densities of states are of both spins, and are converged to about 5%, except beside narrow peaks and in dips. Those at the Fermi level are averaged over about 0.1 eV, so beside a steep edge they take in its tail.", "The rest of the states lies in shells that aren't named, such as most elements' outer s, or in no orbital, as between the atoms. Most metals' empty p shells aren't projected on, so their neighbours' counts and shares take in part of that weight.", "These states are calculated without spin–orbit coupling, which would split Au 5d and In 5p."], "values": {"filled_shells": {"Pd 4d": {"electrons_per_atom": 9.4, "centre_eV": -2.76, "lower_mark_eV": -5.1, "upper_mark_eV": -1.5}, "Au 5d": {"electrons_per_atom": 9.7, "centre_eV": -4.7, "lower_mark_eV": -6.1, "upper_mark_eV": -2.6}, "In 5s": {"electrons_per_atom": 1.2, "centre_eV": -6.2, "lower_mark_eV": -8.8, "upper_mark_eV": -1.1}, "In 5p": {"electrons_per_atom": 2.2, "centre_eV": -3.99, "lower_mark_eV": -7.3, "upper_mark_eV": -0.6}}, "states_at_the_fermi_level_per_eV_per_atom": 0.28, "mean_states_per_eV_per_atom_in_ranges_from_the_fermi_level": {"−1.5 to 0 eV": 0.43, "−0.3 to 0 eV": 0.3, "0 to 0.3 eV": 0.26, "0 to 1.5 eV": 0.28}, "shares_at_the_fermi_level_percent": {"In 5p": 35, "Pd 4d": 20, "Au 5d": 12, "In 5s": 11, "the rest": 22}, "states_at_the_fermi_level_per_eV_per_atom_of_its_element": {"Pd 4d": 0.19, "Au 5d": 0.077, "In 5s": 0.11, "In 5p": 0.34}}, "structure": {"cell": {"a": 8.887, "b": 4.138, "c": 6.798, "beta": 99.78}, "sites": [["Pd", "4i", 0.2877, 0, 0.8529], ["Au", "2a", 0, 0, 0], ["Au", "4i", 0.1385, 0, 0.4226], ["In", "4i", 0.4155, 0, 0.2615]], "relaxed_in": "r²SCAN", "starting_structure": "a calculated one from the Alexandria database"}, "ground_state": {"method": "r²SCAN", "program": "our DFT code", "energy_above_hull_meV_per_atom": 15, "magnetic_order": "none"}, "notes_on_the_results": {"notes": ["Within 1.5 eV of the Fermi level the density of states, per eV and atom and averaged over about 0.1 eV, is highest (0.72) at the lower end of that range. Within 1.5 eV of the Fermi level it is lowest (0.25) at +0.35 eV."]}, "run_times": {"this_property": ["Our DFT code, r²SCAN single point with density of states (7 atoms, 600 k-points, 3,240-point k-mesh for the density of states): 32 s on 16 vCPUs (AMD EPYC)."]}}